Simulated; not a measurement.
{"property": "core-level binding energies and their shifts (XPS)", "surface": "bare NiSi(010), in the setting Pnma, whose b is the shortest axis", "species": "SiH3(NMe2) ((dimethylamino)silane), adsorbed whole. Its Si is bonded to 2 Ni of the surface; 2 of its H are each bonded to 1 Ni of the surface; its N is bonded to 1 Si of the surface.", "structure_from": "r²SCAN+rVV10 in our DFT code relaxed it, after a search with a learned potential. It's the lowest structure found in which the adsorbate stays whole, and its reactions, which may lead lower, weren't searched for. In that functional it lies at -2.26 eV from the clean slab and the free adsorbate.", "series": ["Core levels after adsorption of the dimethylaminosilanes on bare NiSi(010), in the setting Pnma, whose b is the shortest axis, changing the number of amino groups", "Core levels after adsorption of the monoaminosilanes on bare NiSi(010), in the setting Pnma, whose b is the shortest axis, changing the amino group", "Core levels after adsorption of SiH3(NMe2) on bare silicides and aluminides, changing the compound"], "slab": "The slab was cut from the bulk crystal, with 5 atomic layers. The lowest 2 are held at the bulk's places. Here its cell has 40 Ni, 41 Si, 9 H, 2 C and N in all, on 1.13 nm², which makes 0.89 of the added species per nm². This five-layer slab takes a (1×2) distortion of up to 0.5 Å, which is calculated and not a measured one, and an adsorbate can change it. The clean face is metastable, as a rearranged form of a slab of 80 atoms lies about 0.1 eV lower in r²SCAN+rVV10.", "definition": "A binding energy is the energy that takes one electron out of that atom's core shell, with the other electrons relaxed and the nuclei held, as in the main line of an X-ray photoelectron spectrum (XPS). It counts from the Fermi level. For a shift from a gas, the clean face's work function is added. A shift is this line less the other, so that a positive one is a higher binding energy. Its initial-state part is the change in the depth of the shell's Kohn–Sham level without a hole, and its final-state part is the rest, which is negative where the hole is better screened. Satellites, multiplets and vibrations are left out.", "method": "Plane-wave PAW DFT in VASP 6.6.1, in r²SCAN, RPBE and PBEsol, all on that one structure, with a cutoff of 450 eV, real-space projectors, Gaussian smearing of 0.15 eV, a shifted 3×3 mesh, and the Coulomb kernel cut off across the vacuum. The PAW files are Ni, Si_GW, H, C and N_GW. Each energy is the difference of two self-consistent total energies, with and without the hole (ΔSCF). The hole is spherical and has no spin, and the rest of the core is frozen. The runs have no spin. The electron goes to the Fermi level. Our own classical correction, for a charge and its mirror image with the calculated dipole, takes out the repulsion of the hole's periodic images. Charges are Bader's, from critic2, and count the hole's own. They're only a rough guide to a shift, since a hole makes its atom's basin swell, and the border between two atoms of one element moves easily. So a species' gain of Bader electrons overstates what the hole draws from the slab, most of all where its atom is bonded to the surface. A bond here is a distance within about 0.4 Å of the sum of two covalent radii.", "scale": "The calculation gives only differences, so each functional is made to match one measured line of each element, which no shift depends on: Si 2p3/2 at 107.1 eV in SiH4 gas (our estimate from the 107.3 eV that Ozaki et al., 2016 give for Si 2p, which we take for the doublet's centre); N 1s at 405.52 eV in NH3 gas (as given by Jana and Herbert, 2023); C 1s at 290.84 eV in CH4 gas (as given by Wang and Chong, 2025); Ni 2p3/2 at 852.8 eV from the Fermi level in NiAl (as given by Hsu et al., 1988).", "known_errors": "Our lab check was on faces of metals, clean and with atoms or small molecules. r²SCAN missed 19 measured shifts of the substrate's own top atoms by 0.07 eV on average, or 20% of their mean size (RPBE by 0.06 eV and PBEsol by 0.06 eV), and by 0.1 at most, and had the right sign in 15 of the 15 of 0.2 eV or more. It missed 34 binding energies by 0.20 eV on average, or 0.05% (RPBE by 0.26 eV and PBEsol by 0.27 eV), and by 0.7 at most. In a change of those from one species or surface to another it missed by 0.29 eV, or 23% of the changes' mean size. That met our own marks. It had no case like this one, with such a species on this sort of substrate, so these values' errors may be larger. The scale of Ni is set in a metallic crystal, and carries over to other materials less well. On such scales r²SCAN's binding energies of gases were off from measurements by -0.1 to +0.1 eV for Sn, -1.2 to -0.3 eV for Ti, -1.1 to -0.3 eV for Cr, +0.3 to +0.4 eV for Fe and +0.2 to +0.9 eV for Co (at most 0.3%), and no other element was tested. A distance between such a line and another element's has that error too, and shifts between like compounds should be surer. On the molecules by which we chose the PAW files, r²SCAN's shifts differed on average from those of all-electron PySCF, whose whole core relaxes, by 0.18 eV for Si (7%; 6 molecules; 0.11 eV in the final-state part alone), 0.04 eV for N (1%; 8 molecules; 0.02 eV in the final-state part alone), 0.05 eV for C (1%; 10 molecules; 0.03 eV in the final-state part alone) and 0.08 eV for Ni (8%; 3 molecules; 0.23 eV in the final-state part alone). In tests on Al, Cu or Ru, a line moved by 0.02 eV on average and 0.07 at most with the holes twice as far apart, at the same coverage (6 holes, in PBEsol); by 0.01 eV on average and 0.02 at most with a finer k-mesh (6 holes, in PBEsol); by 0.04 eV on average and 0.14 at most with a cutoff of 600 eV and exact projectors (6 holes, in r²SCAN). At the top of a tall species the holes' distance moved one by 0.11 eV. No thicker slab of a metal was tested. No shift of a surface species from a free molecule was checked against measurements, and such a one also has the error of the face's vacuum level. The lines are for this coverage, and include the field of the species in the other cells. In three PBEsol tests outside metals, a quarter of the coverage moved a line by 0.14 to 0.37 eV, or 14 to 27% of the species' change to the vacuum level. A line also depends on its structure: bonds 0.02 Å shorter moved one molecule's Hf 4f by 0.22 eV.", "substrate": {"about": "Its own lines are of a hole in a supercell of 96 atoms of the bulk crystal, at the slab's calculated lattice. The scales' crystals have lattices of their own, so even a pure metal's line can differ a little from the one that sets its scale.", "binding_energy_eV": {"Ni 2p3/2": {"r²SCAN": 853.74, "RPBE": 853.68, "PBEsol": 853.66}, "Si 2p3/2": {"r²SCAN": 99.57, "RPBE": 99.68, "PBEsol": 99.77}}, "clean_face's_work_function_eV": {"r²SCAN": 4.72, "RPBE": 4.54, "PBEsol": 4.73}, "work_function_with_the_species_in_r²SCAN_eV": 3.75}, "lines": [{"line": "Si 2p3/2", "atom": "Si1", "which_is": "Si in SiH3(NMe2), bonded to 3 H and N, and to 2 Ni of the surface", "atoms_like_it_with_itself": 1, "bond_lengths_ang": {"H": [1.49, 1.68, 1.71], "N": [1.87], "surface Ni": [2.21, 2.27]}, "height_over_the_clean_face's_outermost_heavy_atom_ang": 2.0, "binding_energy_eV": {"r²SCAN": 101.04, "RPBE": 101.02, "PBEsol": 101.02}, "shifts": [{"from": "the substrate's own line", "eV": {"r²SCAN": 1.47, "RPBE": 1.34, "PBEsol": 1.25}, "initial-state_part_in_r²SCAN_eV": 0.81, "final-state_part_in_r²SCAN_eV": 0.66}, {"from": "free SiH3(NMe2)'s Si bonded to 3 H and N", "eV": {"r²SCAN": -0.95, "RPBE": -1.11, "PBEsol": -0.93}, "initial-state_part_in_r²SCAN_eV": 2.17, "final-state_part_in_r²SCAN_eV": -3.12}], "in_r²SCAN": {"bader_charge_without_and_with_the_hole_e": [2.21, 1.13], "species'_gain_of_bader_electrons_with_the_hole": 1.04, "correction_for_the_hole's_images_already_included_eV": -0.01}}, {"line": "N 1s", "atom": "N2", "which_is": "N in SiH3(NMe2), bonded to 2 C and Si, and to Si of the surface", "atoms_like_it_with_itself": 1, "bond_lengths_ang": {"C": [1.48, 1.48], "Si": [1.87], "surface Si": [1.95]}, "height_over_the_clean_face's_outermost_heavy_atom_ang": 2.0, "binding_energy_eV": {"r²SCAN": 400.09, "RPBE": 400.07, "PBEsol": 400.2}, "shifts": [{"from": "free SiH3(NMe2)'s N bonded to 2 C and Si", "eV": {"r²SCAN": 0.47, "RPBE": 0.3, "PBEsol": 0.43}, "initial-state_part_in_r²SCAN_eV": 3.19, "final-state_part_in_r²SCAN_eV": -2.72}], "in_r²SCAN": {"bader_charge_without_and_with_the_hole_e": [-1.62, -1.4], "species'_gain_of_bader_electrons_with_the_hole": 0.54, "correction_for_the_hole's_images_already_included_eV": -0.03}}, {"line": "C 1s", "atom": "C3", "which_is": "C in SiH3(NMe2), bonded to 3 H and N", "atoms_like_it_with_itself": 2, "bond_lengths_ang": {"H": [1.09, 1.09, 1.09], "N": [1.48]}, "height_over_the_clean_face's_outermost_heavy_atom_ang": 2.5, "binding_energy_eV": {"r²SCAN": 286.02, "RPBE": 285.97, "PBEsol": 285.94}, "shifts": [{"from": "free SiH3(NMe2)'s C bonded to 3 H and N", "eV": {"r²SCAN": -0.81, "RPBE": -0.97, "PBEsol": -0.86}, "initial-state_part_in_r²SCAN_eV": 1.58, "final-state_part_in_r²SCAN_eV": -2.39}], "in_r²SCAN": {"bader_charge_without_and_with_the_hole_e": [0.28, -0.81], "species'_gain_of_bader_electrons_with_the_hole": 0.49, "range_of_the_like_atoms'_initial-state_shifts_from_this_one_eV": [0.0, 0.06], "correction_for_the_hole's_images_already_included_eV": -0.04}}, {"line": "Ni 2p3/2", "atom": "Ni4", "which_is": "surface Ni bonded to H and 5 Si, and to Si of the species", "atoms_like_it_with_itself": 1, "bond_lengths_ang": {"H": [1.59], "Si": [2.36, 2.41, 2.55, 2.6, 2.61], "species Si": [2.27]}, "height_over_the_clean_face's_outermost_heavy_atom_ang": 0.2, "binding_energy_eV": {"r²SCAN": 853.28, "RPBE": 853.25, "PBEsol": 853.27}, "shifts": [{"from": "the substrate's own line", "eV": {"r²SCAN": -0.46, "RPBE": -0.42, "PBEsol": -0.4}, "initial-state_part_in_r²SCAN_eV": -0.26, "final-state_part_in_r²SCAN_eV": -0.2}], "in_r²SCAN": {"bader_charge_without_and_with_the_hole_e": [-0.17, 0.14], "correction_for_the_hole's_images_already_included_eV": 0.0}}, {"line": "Si 2p3/2", "atom": "Si5", "which_is": "surface Si bonded to 4 Ni and Si, and to N of the species", "atoms_like_it_with_itself": 1, "bond_lengths_ang": {"Ni": [2.3, 2.32, 2.33, 2.61], "Si": [2.45], "species N": [1.95]}, "height_over_the_clean_face's_outermost_heavy_atom_ang": 0.0, "binding_energy_eV": {"r²SCAN": 100.2, "RPBE": 100.24, "PBEsol": 100.34}, "shifts": [{"from": "the substrate's own line", "eV": {"r²SCAN": 0.63, "RPBE": 0.57, "PBEsol": 0.57}, "initial-state_part_in_r²SCAN_eV": 0.58, "final-state_part_in_r²SCAN_eV": 0.05}], "in_r²SCAN": {"bader_charge_without_and_with_the_hole_e": [0.78, 0.03], "correction_for_the_hole's_images_already_included_eV": 0.0}}, {"line": "Ni 2p3/2", "atom": "Ni6", "which_is": "surface Ni bonded to H and 4 Si, and to Si of the species", "atoms_like_it_with_itself": 1, "bond_lengths_ang": {"H": [1.59], "Si": [2.25, 2.33, 2.38, 2.39], "species Si": [2.21]}, "height_over_the_clean_face's_outermost_heavy_atom_ang": 0.2, "binding_energy_eV": {"r²SCAN": 853.76, "RPBE": 853.69, "PBEsol": 853.67}, "shifts": [{"from": "the substrate's own line", "eV": {"r²SCAN": 0.02, "RPBE": 0.01, "PBEsol": 0.01}, "initial-state_part_in_r²SCAN_eV": -0.09, "final-state_part_in_r²SCAN_eV": 0.11}], "in_r²SCAN": {"bader_charge_without_and_with_the_hole_e": [-0.52, -0.12], "correction_for_the_hole's_images_already_included_eV": 0.0}}], "agreement_of_the_functionals": {"shifts_whose_sign_they_agree_on": 6, "shifts_whose_sign_they_disagree_on": 0, "other_shifts_within_0.1_eV_of_zero_in_one_or_more": 1, "their_mean_span": "0.12 eV, or 18% of the shifts' mean size"}, "clean_face's_top_atoms'_binding_energies_in_r²SCAN_eV": ["Si bonded to 4 Ni and Si, 0.0 Å deep: 98.99", "Ni bonded to 4 Si, 0.0 Å deep: 852.90", "Si bonded to 5 Ni, 0.0 Å deep: 99.49", "Ni bonded to 5 Si, 0.1 Å deep: 852.82", "Ni bonded to 6 Si, 1.4 Å deep: 853.49", "Si bonded to 6 Ni and Si, 1.7 Å deep: 99.35", "Ni bonded to 6 Si, 2.0 Å deep: 853.55"], "structure": {"about": "In Å, with z along the outward normal. The atoms with lines are numbered, and the rest of the species and the slab's nearest atoms follow.", "cell_ang": [[10.179, 0.0, 0.0], [0.0, 11.095, 0.0], [0.0, 0.0, 21.0]], "atoms": ["Si1 0.00 0.00 0.00", "N2 0.55 -1.79 -0.01", "C3 1.92 -2.01 0.53", "Ni4 1.19 0.75 -1.78", "Si5 0.31 -1.70 -1.94", "Ni6 -1.31 -0.03 -1.78", "H -1.64 -0.39 -0.27", "H 1.54 0.62 -0.24", "H -0.15 0.40 1.42", "C -0.38 -2.72 0.68", "H 2.17 -3.07 0.45", "H 1.95 -1.71 1.58", "H 2.65 -1.43 -0.04", "H -0.10 -3.75 0.44", "H -0.31 -2.56 1.76", "H -1.40 -2.54 0.34", "Si -0.38 0.85 -3.62", "Ni -1.27 -2.64 -3.33", "Ni 1.28 -3.24 -3.37", "Si 3.09 2.14 -2.03", "Si -2.80 -0.95 -3.39", "Si -2.14 2.20 -2.01", "Si 2.17 -0.99 -3.37", "Ni 1.34 2.29 -3.82", "Si 0.50 3.26 -1.94", "Ni 3.72 -0.12 -2.03", "Ni -3.86 0.63 -2.07", "Si 2.90 6.82 -1.98", "Si -2.22 -4.27 -1.94", "Si 0.36 -2.09 -5.17", "Ni 1.18 5.44 -1.98", "Si 5.42 -1.55 -1.98", "Ni 1.21 0.10 -5.20", "Ni -1.31 -0.57 -5.22", "Si -0.34 6.22 -3.43"]}, "run_times": ["the ground state of a slab in VASP, in PBEsol and then RPBE and then r²SCAN (93 atoms): 1,428 s on 16 vCPUs (AMD EPYC).", "a core hole of a slab in VASP, in PBEsol and then RPBE and then r²SCAN, 6 runs (93 atoms): 1,265 to 2,177 s each on 16 vCPUs (AMD EPYC, Intel Xeon)."]}